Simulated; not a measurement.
{"formula": "Sc3CuAl3Si2", "space_group": "P-62m", "property": "plasma frequency and Fermi velocity", "method": {"name": "r²SCAN", "program": "The DFT code and BoltzTraP2 26.3.1", "known_error": "In our tests on 28 metals, its plasma frequencies missed the measured ones by 13% in the median and were mostly too high, most of all in the magnets Fe and FeSn, at 1.7 and 2.6 times the measured."}, "notes": ["BoltzTraP2 interpolated the bands from 126 irreducible k-points. The sums over the Fermi surface are at 300 K, without spin–orbit coupling. The plasma frequency is Drude's, unscreened. All electrons are taken to have one mean free path λ, which isn't calculated. Correlations that make electrons heavier are left out."], "structure": {"cell": {"a": 6.637, "c": 3.945}, "sites": [["Sc", "3f", 0.4084, 0, 0], ["Cu", "1a", 0, 0, 0], ["Al", "3g", 0.7589, 0, 0.5], ["Si", "2d", "1/3", "2/3", 0.5]], "relaxed_in": "r²SCAN", "starting_structure": "a calculated one from the Alexandria database"}, "values": {"plasma_frequency_eV": 3.65, "rms_fermi_velocity_1e5_m_per_s": 4.49, "resistivity_times_mean_free_path_1e-16_ohm_m2": 17.2, "lowest_plasma_frequency_eV": 2.68, "highest_plasma_frequency_eV": 4.05, "resistivity_times_mean_free_path_along_best_axis_1e-16_ohm_m2": 14.3, "resistivity_times_mean_free_path_along_worst_axis_1e-16_ohm_m2": 29.6}, "ground_state": {"method": "r²SCAN", "program": "dft", "energy_above_hull_meV_per_atom": 0, "magnetic_order": "none"}, "notes_on_the_results": {"notes": ["The plasma frequency is 4.05 eV in the ab plane and 2.68 along c, with a root mean square of 3.65. On their own k-mesh, these sums have 0.42 states per eV and atom at the Fermi level.", "The resistivity times λ is 14.3 × 10⁻¹⁶ Ω m² in the ab plane and 29.6 along c, with a harmonic mean of 17.2."]}, "run_times": {"this_property": ["r²SCAN single point with band energies, 2 runs (9 atoms, 360 k-points): 20 s (bands at 56 k-points) and 24 s (bands at 126 k-points) on 4 vCPUs (AMD EPYC).", "r²SCAN single point with band energies (9 atoms, 360 k-points, bands at 320 k-points): 16 s on 16 vCPUs (AMD EPYC).", "BoltzTraP2, band interpolation and Boltzmann transport, 2 runs (9 atoms, 4 bands): 3 s (56 irreducible k-points) and 4 s (126 irreducible k-points) on 4 vCPUs (AMD EPYC).", "Together these used 7.7 vCPU-minutes."]}}